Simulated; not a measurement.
{"formula": "RbGeF5", "space_group": "P4/mmm", "property": "relaxed structure and formation energy", "method": {"name": "r²SCAN", "program": "dft", "known_error": "On oxides and halides in our tests, it missed measured formation enthalpies by 0.07 eV per atom and volumes by 1% on average. Its competing phases and elements may have used any of our builds. Put on one zero, their energies agreed within 0.13 meV per atom in nine of ten, but about one magnetic run in fifty ended in another state."}, "notes": ["A learned potential took the relaxation's first steps, and DFT finished it. No distortion of lower symmetry was looked for, except any that an order of spins or orbitals brings, so the crystal may be unstable against one.", "The hull is built from a list of measured and predicted phases of these elements, in the same method. Most of those were relaxed by a learned potential and then loosely by DFT, which in a few left the potential's cell as it was.", "A label such as F1 counts that element's sites, in the structure's order.", "The formation energy is relative to bcc Rb, diamond Ge and F₂ molecules.", "The gap of a halide in r²SCAN is typically 25 to 35% too narrow, by our tests."], "structure": {"cell": {"a": 5.553, "c": 3.81}, "sites": [["Rb", "1a", 0, 0, 0], ["Ge", "1d", 0.5, 0.5, 0.5], ["F", "1c", 0.5, 0.5, 0], ["F", "4k", 0.2753, 0.2753, 0.5]], "relaxed_in": "r²SCAN", "before_relaxation": {"source": "a calculated one from the Alexandria database", "space_group": "P4/mmm", "cell": {"a": 5.638, "c": 3.892}, "sites": [["Rb", "1a", 0, 0, 0], ["Ge", "1d", 0.5, 0.5, 0.5], ["F", "1c", 0.5, 0.5, 0], ["F", "4k", 0.2752, 0.2752, 0.5]]}}, "values": {"formation_energy_eV_per_atom": -2.854, "energy_above_hull_meV_per_atom": 20, "cohesive_energy_eV_per_atom": 4.14, "band_gap_eV": 6.19, "gap_is_direct": true, "least_direct_gap_eV": 6.19, "density_g_per_cm3": 3.58, "volume_Å3_per_atom": 16.79, "magnetic_order": "none", "dimensions_of_bonding": 3, "is_polar": false, "nearest_neighbours_Å": {"Ge–F": 1.76, "Rb–F": 2.88}, "neighbours": {"Rb": "8 F at 2.88 Å [distorted RbF₈ cube]", "Ge": "6 F (4 at 1.76 and 2 at 1.91 Å) [GeF₆ octahedron]", "F1": "2 Ge at 1.91 Å (180° apart)", "F2": "1 Ge at 1.76 Å and 2 Rb at 2.88 Å"}, "shortest_distances_of_other_pairs_Å": {"Rb–Rb": 3.81, "Ge–Ge": 3.81}, "lowest_mixture_of_other_formulas": [{"formula": "Rb2GeF6", "space_group": "P-3m1", "share_of_atoms": 0.643, "formation_energy_eV_per_atom": -3.003, "structure_is_from": "the Materials Project"}, {"formula": "GeF4", "space_group": "Cmce", "share_of_atoms": 0.357, "formation_energy_eV_per_atom": -2.532, "structure_is_from": "our own calculations"}], "energy_above_that_mixture_meV_per_atom": -19}, "notes_on_the_results": {"notes": ["Through its 6 F, Ge shares corners with 2 Ge (Ge–F–Ge 180°). That count leaves out Rb.", "The crystal lies 20 meV per atom above another structure of this formula, one built by analogy with a form of RbCrF₅, in space group Pmc2_1. That structure has a formation energy of −2.874 eV per atom and 15.3 Å³ per atom, and is listed with 28 atoms in its primitive cell. On its own mesh of k-points, that structure's gap is 6.4 eV in r²SCAN.", "The GeF₄ in the mixture lies 4 meV per atom below a measured form, which is in space group I-43m (COD 1530188).", "No moments survive from a start with parallel spins.", "The band gap is direct, at Γ. The valence bands are as high at Z, to within 0.01 eV."]}, "run_times": {"relaxation_and_ground_state": ["The learned potential PET-MAD, first guess at the structure, which DFT may not use (7 atoms): 14 s on 4 vCPUs (AMD EPYC).", "r²SCAN single point, 2 runs (7 atoms): 7 s (72 k-points, spin-polarised) and 7 s (320 k-points) on 4 vCPUs (AMD EPYC).", "r²SCAN relaxation (7 atoms, 72 k-points, 5 steps): 8 s on 4 vCPUs (AMD EPYC).", "r²SCAN single point with band energies, 2 runs (7 atoms, 72 k-points): 3 s (bands at 16 k-points) and 6 s (bands at 59 k-points) on 4 vCPUs (AMD EPYC).", "Together these used 3.0 vCPU-minutes."]}}